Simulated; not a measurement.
{"formula": "HfAuSi", "space_group": "C2/m", "property": "Mössbauer parameters", "of": {"nucleus": "197Au"}, "method": {"name": "r²SCAN", "program": "dft", "known_error": "Those of linear gold(I) were 11 to 38% too small, and those of square-planar gold(III) up to 1.9 mm/s off, most of all where the measured one is near zero."}, "notes": ["Spin–orbit coupling is left out, which can move the gradients at and beside Hf and Au. In our tests it moved some heavy elements' by next to nothing, and Bi's in Bi₂Se₃ by over half.", "The line was fitted to shifts from −1.47 to +2.45 mm/s, so one outside that range may be further off."], "structure": {"cell": {"a": 9.755, "b": 3.93, "c": 6.616, "beta": 126.49}, "sites": [["Hf", "4i", 0.0732, 0, 0.3313], ["Au", "4i", 0.3317, 0, 0.9165], ["Si", "4i", 0.3555, 0, 0.3267]], "relaxed_in": "r²SCAN", "starting_structure": "a calculated one from the Open Quantum Materials Database"}, "values": {"sites": {"Au": {"isomer_shift_mm_per_s": null, "quadrupole_splitting_mm_per_s": -1.01, "Vzz_1e21_V_per_m2": -9.07, "asymmetry": 0.56, "Vzz_axis": "at 55° to its shortest bond (to Si)"}}}, "ground_state": {"method": "r²SCAN", "program": "dft", "energy_above_hull_meV_per_atom": 12, "magnetic_order": "none"}, "notes_on_the_results": {"notes": ["The parameters are for atoms at rest. Velocities are for the γ ray of 77.3 keV. The splitting has the sign of eQVzz, for the ground level's tabulated quadrupole moment Q of +547 mb (Stone, IAEA, INDC(NDS)-0833, 2021).", "At Au the isomer shift comes out as +2.92 mm/s.", "By Löwdin's projections in the DFT code, Au's d orbitals hold 9.53 electrons, and dxy + dx²−y² − (dxz + dyz)/2 − dz² is +0.03, with z along the axis of Vzz. These counts move charge from anions to cations, so they compare only between sites with like neighbours, and to about 0.03 electron. A positive imbalance makes Vzz more positive, but uneven p orbitals, which aren't counted, often outweigh it.", "The isomer shift is against a source in Pt, from the density at the nucleus by a straight line that is fitted to the measured shifts of 12 sites. It misses those by nearly a fifth of their range, so the shift isn't given as a value."]}, "run_times": {"this_property": ["r²SCAN single point with electric field gradients (6 atoms, 4,356 k-points): 89 s on 16 vCPUs (Intel Xeon).", "r²SCAN single point with electric field gradients on a coarser k-mesh as a check (6 atoms, 1,792 k-points): 33 s on 4 vCPUs (Intel Xeon).", "r²SCAN single point (6 atoms, 980 k-points): 49 s on 4 vCPUs (AMD EPYC).", "Together these used 29 vCPU-minutes."]}}